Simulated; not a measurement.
{"molecule": "SnH3(NCO)", "what": "The cross section and rate for the ionisation of trihydrido(isocyanato)tin by electrons, with its polarisability, in the gas", "formula": "CH3NOSn", "ligands": {"NCO": "isocyanato"}, "about": "Each species is calculated as one molecule in vacuum, in its lowest form found. Molecules are chosen to fill series, and some have never been made.", "series": ["The ions of MH3(NCO), in the gas", "The ions of Sn(NCO)X3, in the gas", "The ions of SnH3X, in the gas", "The ions of SnH₄₋ₙ(NCO)ₙ, in the gas"], "method": {"structure": "The lowest form found of the neutral, a singlet, from starts that the learned potential OrbMol-v2 proposed. It was relaxed in ωB97X-D3(BJ), in PySCF.", "cross_section": "The binary-encounter-Bethe (BEB) model of Kim and Rudd (Phys. Rev. A 50, 3954), a formula with no fitted constant, on the binding and kinetic energies of Hartree–Fock orbitals from PySCF 2.15.1. Those are in def2-TZVP. The level with the largest share (97%) of the orbital that ωB97X-D3(BJ)'s ion lacks is moved to ωB97M-V's vertical ionisation energy, as is any that lies above that, and the others keep Hartree–Fock's energies, which are often too deep. The rates depend strongly on those levels, so they're rougher than the peak. It's the total over all the ions that a collision gives, but leaves out excitation followed by autoionisation. Orbitals of like energies are listed together. Atoms beyond Ne have that basis uncontracted, and SBKJC core potentials, after Huo and Kim (Chem. Phys. Lett. 319, 576). Ionisation from those cores is left out.", "on_G₀W₀'s_levels": "The same sum, on ωB97X-D3(BJ)'s orbitals in that basis, with their binding energies from PySCF's G₀W₀ (density-fitted, by analytic continuation), and with no level moved. Each estimates a band of the photoelectron spectrum, without spin–orbit coupling, though beyond about 20 eV a real band often breaks up into satellites. Levels that DFT puts deeper than 40 eV only keep DFT's energies, and are marked so. A level's make-up is Löwdin's, in the free atoms' orbitals.", "dipole_and_polarisability": "ωB97M-V without its VV10 term, in PySCF, with all electrons in x2c-TZVPPall and diffuse functions. The polarisability is the electronic part alone, from the dipole in small static fields."}, "checks_against_measurements": ["On 13 measured peak cross sections of main-group molecules (etchants, CO2 and halides of Si, Ga, Ge and Sn), BEB on Hartree–Fock's levels is off by a mean of 1.54 Å² (20.6%), and it misses the limits that were set beforehand (20% in values, 50% in their differences, and 85% of those with the right sign). Its mean signed error is -9.8%, and its largest is 3.71 Å². Its differences between related molecules are 38% off, and 10 of the 11 that are clearly not zero have the right sign. On those 13, BEB on G₀W₀'s levels is off by 22.7%, and misses the limits too. On 7 more (alcohols, oxides of nitrogen and C2H2), which are too few to judge, the two are off by 12.5% and 20.6%, or 16.1% and 19.5% with a rough value for SiMe4.", "The rates, and the cross sections away from the peak, aren't checked.", "On 240 measured photoelectron bands up to 20 eV, of 50 small closed-shell molecules with no metal (matched in order), G₀W₀ is off by a mean of 0.24 eV (1.6%) and at most 1.0 eV, which passes the limit of 3% that was set beforehand. On 58 measured first bands of closed shells, many with heavy atoms, G₀W₀ is off by a mean of 0.15 eV (1.3%) and at most 0.5 eV, which passes the limit of 3% that was set beforehand. Radicals' aren't checked.", "On 16 measured polarisabilities (of hydrides, halides, three metallocenes and OsO4), ωB97M-V is off by a mean of 0.31 Å³ (3.6%), which passes the limit of 6% that was set beforehand, as do its trends. It had no case like this one, so this counts as unchecked."], "vertical_ionisation_energy_eV": {"ωB97M-V": 10.55, "PBE0-D3(BJ)": 10.37, "r²SCAN-D4": 10.21, "B2GP-PLYP-D3(BJ)": 10.68, "CCSD(T)": 10.62}, "Hartree–Fock_orbitals_[binding_eV,kinetic_eV,electrons]": [[11.5, 44.2, 2, "moved to the ionisation energy"], [11.8, 43.5, 2], [13.3, 18.6, 4], [16.4, 30.3, 2], [17.2, 46.1, 4], [19.3, 61.1, 2], [20.8, 35.9, 2], [33.4, 58.9, 2], [39.3, 74.8, 2], [309.7, 435.9, 2], [423.6, 601.8, 2], [560.3, 794.4, 2]], "BEB_cross_section_Å²": {"12 eV": 0.156, "15 eV": 0.966, "20 eV": 2.78, "30 eV": 5.7, "50 eV": 8.08, "70 eV": 8.64, "100 eV": 8.48, "200 eV": 6.81, "500 eV": 4.04, "1000 eV": 2.46}, "its_peak": {"eV": 77, "Å²": 8.67}, "BEB_rate_coefficient_for_Maxwellian_electrons_m³_per_s": {"kT = 2 eV": {"value": 1.4e-16, "with_the_methods'_highest_and_lowest_ionisation_energies": [1.3e-16, 1.5e-16]}, "kT = 3 eV": {"value": 1.3e-15, "with_the_methods'_highest_and_lowest_ionisation_energies": [1.3e-15, 1.4e-15]}, "kT = 5 eV": {"value": 9.8e-15, "with_the_methods'_highest_and_lowest_ionisation_energies": [9.7e-15, 1e-14]}, "kT = 10 eV": {"value": 5.6e-14, "with_the_methods'_highest_and_lowest_ionisation_energies": [5.5e-14, 5.7e-14]}}, "on_G₀W₀'s_levels": {"G₀W₀_levels_[binding_eV,kinetic_eV,electrons,make-up]": [[10.9, 49.2, 4, "51% N 2p, 34% O 2p"], [12.8, 17.1, 4, "54% H 1s, 32% Sn 5p"], [15.1, 37.8, 2, "34% N 2p, 21% H 1s"], [15.6, 44.5, 4, "40% O 2p, 37% C 2p"], [17.1, 67.4, 2, "61% O 2p, 21% O 2s"], [19.0, 24.9, 2, "37% Sn 5s, 31% N 2p"], [28.4, 60.3, 2, "45% N 2s, 27% C 2p"], [33.4, 75.9, 2, "55% O 2s"], [282.9, 435.2, 2, "99% C 1s", "DFT's"], [392.2, 601.3, 2, "100% N 1s", "DFT's"], [523.7, 793.7, 2, "100% O 1s", "DFT's"]], "BEB_cross_section_Å²": {"12 eV": 0.176, "15 eV": 1.11, "20 eV": 3.3, "30 eV": 6.46, "50 eV": 8.98, "70 eV": 9.53, "100 eV": 9.3, "200 eV": 7.42, "500 eV": 4.38, "1000 eV": 2.66}, "its_peak": {"eV": 74, "Å²": 9.54}, "BEB_rate_coefficient_for_Maxwellian_electrons_m³_per_s": {"kT = 2 eV": 1.6e-16, "kT = 3 eV": 1.5e-15, "kT = 5 eV": 1.1e-14, "kT = 10 eV": 6.4e-14}, "agreement": "Its first level, at 10.83 eV, is 3% above ωB97M-V's vertical ionisation energy. Its peak is 10% above that on Hartree–Fock's levels, and its rate at kT = 3 eV is 17% above theirs."}, "in_ωB97M-V": {"dipole_moment_D": 3.61, "mean_polarisability_Å³": 8.91}, "atoms_in_ωB97X-D3(BJ)_Å": "Sn 0.000 0.000 0.000; H 1.550 0.418 -0.537; H -0.586 -1.420 -0.719; H -0.124 -0.021 1.689; O -3.223 1.887 -1.783; C -2.226 1.669 -1.209; N -1.196 1.511 -0.612", "run_times": ["ωB97X-D3(BJ) relaxations of a neutral species, with its vibrations, and its single points in four functionals and with spin–orbit coupling, and its ions at that structure, its Hartree–Fock orbitals and its dipole in small fields, in PySCF (7 atoms): 347 s on 4 vCPUs (AMD EPYC).", "ωB97X-D3(BJ) single points of a neutral and its cation, with the neutral's Hartree–Fock orbitals and G0W0 levels, in PySCF (7 atoms): 30 s on 4 vCPUs (Intel Xeon)."]}